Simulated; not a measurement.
{"formula": "Ba2ZnB6O12", "space_group": "P-1", "property": "effective masses", "method": {"name": "r²SCAN without spin–orbit coupling or phonons, as the bare bands' conductivity masses, averaged over each edge's carriers at 300 K", "program": "The DFT code and BoltzTraP2 26.3.1", "known_error": "In our tests against HSE06 with spin–orbit coupling, r²SCAN's mean masses were 8% off for the electrons of 12 semiconductors and 13% off for the holes of nine, which were mostly too light."}, "notes": ["A carrier's mass is the harmonic mean over directions.", "The distance to the next band is the least at one k-point, among the states within 0.1 eV of the edge.", "Values are capped at 50 mₑ. A heavier mass is only rough, and the interpolation's noise can make it far too light.", "Coordinates of k are in the reciprocal axes of the conventional cell.", "The remaining notes are on the crystal's structure and ground state.", "The gap in r²SCAN is typically 20 to 30% too narrow, by our tests."], "values": {"electron_mass_mₑ": 0.68, "electron_masses_by_direction_mₑ": {"at 3° from the normal to the ab plane": 0.6, "at 14° from a": 0.71, "at 18° from the normal to the ac plane": 0.73}, "electron_density_of_states_mass_mₑ": 0.66, "effective_density_of_conduction_states_at_300_K_per_cm3": 1.3e+19, "conduction_bottom_at": "Γ", "distance_to_the_next_conduction_band_eV": 1.33, "hole_mass_mₑ": 2.9, "hole_masses_by_direction_mₑ": {"at 11° from the normal to the ac plane": 1.8, "at 4° from a": 2.1, "normal to the ab plane": "over 50"}, "hole_density_of_states_mass_mₑ": 5.4, "effective_density_of_valence_states_at_300_K_per_cm3": 3.1e+20, "valence_top_at": "near k = (0.32, −0.66, 0.26)", "distance_to_the_next_valence_band_eV": 0.14}, "structure": {"cell": {"a": 7.163, "b": 7.203, "c": 11.794, "alpha": 96.45, "beta": 94.33, "gamma": 119.74}, "sites": [["Ba", "2i", 0.1544, 0.3182, 0.4467], ["Ba", "2i", 0.2364, 0.4192, 0.7915], ["Zn", "2i", 0.3927, 0.8626, 0.086], ["B", "2i", 0.1226, 0.0488, 0.132], ["B", "2i", 0.1338, 0.8232, 0.8811], ["B", "2i", 0.2498, 0.4292, 0.1238], ["B", "2i", 0.2501, 0.9204, 0.3753], ["B", "2i", 0.3615, 0.8275, 0.6299], ["B", "2i", 0.4957, 0.2167, 0.6308], ["O", "2i", 0.0387, 0.3879, 0.1279], ["O", "2i", 0.0537, 0.8904, 0.3813], ["O", "2i", 0.0888, 0.9861, 0.8679], ["O", "2i", 0.1477, 0.8778, 0.1267], ["O", "2i", 0.1948, 0.6301, 0.6276], ["O", "2i", 0.2894, 0.2601, 0.1345], ["O", "2i", 0.2943, 0.7512, 0.3713], ["O", "2i", 0.3303, 0.0062, 0.6373], ["O", "2i", 0.3374, 0.86, 0.9054], ["O", "2i", 0.4127, 0.6174, 0.1072], ["O", "2i", 0.4266, 0.1296, 0.3756], ["O", "2i", 0.4612, 0.3799, 0.6265]], "relaxed_in": "r²SCAN", "starting_structure": "a measured one from the Crystallography Open Database"}, "ground_state": {"method": "r²SCAN", "program": "dft", "energy_above_hull_meV_per_atom": 11, "magnetic_order": "none"}, "notes_on_the_results": {"notes": ["Holes, whose edge lies at a point near k = (0.32, −0.66, 0.26): 1.81 mₑ at 11° from the normal to the ac plane, 2.10 at 4° from a and 630 normal to the ab plane, with a harmonic mean of 2.92. Their density-of-states mass, with all bands and valleys, is 5.39 mₑ. At the edge's own wavevector, the next band lies 0.36 eV lower. Among the states within 0.1 eV of the edge, that vertical distance falls to about 0.14 eV."]}, "run_times": {"this_property": ["r²SCAN single point with band energies, 6 runs (42 atoms, 24 k-points): from 11 s (bands at 1 k-point) to 63 s (bands at 320 k-points) on 16 vCPUs (AMD EPYC), summing to 4.2 min.", "BoltzTraP2, band interpolation and Boltzmann transport (42 atoms, 3 bands, 533 irreducible k-points): 8 s on 4 vCPUs (AMD EPYC).", "Together these used 68 vCPU-minutes."]}}